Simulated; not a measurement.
{"formula": "TlCdTeBr", "space_group": "P3m1", "property": "band gap", "method": {"name": "HSE06, without phonons or spin–orbit coupling, but for the values that name the coupling", "program": "dft", "known_error": "In our tests on ten halides of Tl or Pb, HSE06 without spin–orbit coupling missed the measured gap by 0.3 eV on average, either way."}, "notes": ["HSE06's band edges were sought on its k-mesh, at points where the ground state's bands lie at or near their edges, and where its own levels pointed to a narrower gap. So a place that symmetry doesn't fix is usually taken from those bands, and is only rough.", "The change that spin–orbit coupling makes to the gap is from HSE06 made self-consistent with it.", "In our tests on five halides of Tl or Pb, HSE06's gap with the coupling was 0.4 to 1.0 eV narrower than the measured one.", "Coordinates of k are in the reciprocal axes of the conventional cell."], "structure": {"cell": {"a": 4.587, "c": 7.812}, "sites": [["Tl", "1a", 0, 0, 0], ["Cd", "1b", "1/3", "2/3", 0.4278], ["Te", "1c", "2/3", "1/3", 0.3027], ["Br", "1b", "1/3", "2/3", 0.7707]], "relaxed_in": "r²SCAN+rVV10", "starting_structure": "a calculated one from the Alexandria database"}, "values": {"band_gap_eV": 2.25, "gap_type": "indirect", "valence_top_at": "near k = (0.04, 0.04, 0.5)", "conduction_bottom_at": "A", "least_direct_gap_eV": 2.3, "least_direct_gap_at": "A", "band_gap_with_spin_orbit_eV": 2.02, "least_direct_gap_with_spin_orbit_eV": 2.1}, "ground_state": {"method": "r²SCAN+rVV10", "program": "dft", "energy_above_hull_meV_per_atom": 70, "band_gap_eV": 1.93, "band_gap_with_spin_orbit_eV": 1.69, "magnetic_order": "none"}, "notes_on_the_results": {"notes": ["At their nearest, the two edges' k-points lie 0.10 Å⁻¹ apart."]}, "run_times": {"this_property": ["HSE06 single point with band energies, 2 runs (4 atoms): 7 s (36 k-points, bands at 3 k-points) and 18 s (75 k-points, bands at 5 k-points) on 16 vCPUs (Intel Xeon).", "HSE06+SOC single point with band energies (4 atoms, 36 k-points, bands at 3 k-points): 86 s on 16 vCPUs (Intel Xeon).", "Together these used 30 vCPU-minutes."]}}